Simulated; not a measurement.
{"formula": "Tl2PbMnCl8", "space_group": "P2/m", "property": "magnetic ground state among collinear orders", "method": {"name": "r²SCAN+U+rVV10 (U = 1.7 eV on Mn)", "program": "dft", "known_error": "On oxides and halides with a U in our tests, it told rightly whether a magnet has a net moment or is an antiferromagnet in 158 of 184, missed measured ordered moments by 0.3 μB on average, and gave an order to 10 of 11 that really have none. Its competing phases and elements may have used any of our builds. Put on one zero, their energies agreed within 0.13 meV per atom in nine of ten, but about one magnetic run in fifty ended in another state."}, "notes": ["The moments are spins alone, and a site's is that within a sphere whose radius is about 0.4 of its atom's shortest bond.", "A label such as Cl2 counts that element's sites, in the structure's order.", "The values with spin–orbit coupling rest on a further run, with no atom moved and the spins started along c. All the others leave it out."], "caution": "Some of these results are doubtful; see the notes after them.", "values": {"magnetic_order": "antiferromagnetic", "kind_of_order_is_decided_in_this_method": true, "net_moment_μB_per_formula_unit": 0.0, "site_moments_μB": {"Tl": [0.18, -0.18], "Mn": [4.38, -4.38], "Cl2": [0.11, -0.11], "Cl3": [0.04, -0.04]}, "with_spin_orbit": {"sizes_of_spin_moments_μB": {"Tl": 0.18, "Mn": 4.38}}, "without_it_on_the_same_k_points": {"sizes_of_spin_moments_μB": {"Tl": 0.18, "Mn": 4.38}}, "list_of_orders": [{"order": "the ground state's order (spins opposed in none of the Mn–Mn pairs at 6.22 Å, none at 6.52 Å and all at 8.30 Å)", "energy_meV_per_magnetic_atom": -15.5}, {"order": "parallel spins", "energy_meV_per_magnetic_atom": 0}, {"order": "spins opposed in all of the Mn–Mn pairs at 6.22 Å, all at 6.52 Å and all at 8.30 Å", "energy_meV_per_magnetic_atom": 48}, {"order": "spins opposed in all of the Mn–Mn pairs at 6.22 Å, all at 6.52 Å and none at 8.30 Å", "energy_meV_per_magnetic_atom": 49}]}, "structure": {"cell": {"a": 6.207, "b": 8.349, "c": 6.505, "beta": 89.84}, "sites": [["Tl", "2i", 0, 0.2678, 0], ["Pb", "1g", 0.5, 0, 0.5], ["Mn", "1h", 0.5, 0.5, 0.5], ["Cl", "2m", 0.2304, 0, 0.1443], ["Cl", "2n", 0.2734, 0.5, 0.1834], ["Cl", "4o", 0.267, 0.2801, 0.6444]], "relaxed_in": "r²SCAN+U+rVV10 (U = 1.7 eV on Mn)", "starting_structure": "a calculated one from the Alexandria database"}, "ground_state": {"method": "r²SCAN+U+rVV10", "program": "dft", "energy_above_hull_meV_per_atom": 121}, "notes_on_the_results": {"notes": ["By their coarse meshes of k-points, the list's energies can be several meV off.", "The crystal's relaxation moved far from the starting structure.", "Spins are parallel out to 6.50 Å, and opposed in all of the Mn–Mn pairs at 8.35 Å and in none at 8.98 Å. The spins form alternating (010) layers, 8.3 Å apart. With its spins parallel, the net moment is 3.69 μB per formula unit, which counts the spin outside the spheres too.", "This is the lowest state found from 12 collinear starts. The list's distances and energies, per Mn, are from rougher runs with fewer k-points, on the structure relaxed from parallel spins. With the two compared states relaxed and with the full k-points, this state lies 18.5 meV per Mn below parallel spins. The list leaves out further states, from +49 up.", "The electrons with a U may settle in several states, and this is the lowest that a search found in this cell.", "The crystal comes out as a metal with its U, which suits insulators: a U favours moments, and an order of charges or orbitals that would open a gap can be missed."]}}